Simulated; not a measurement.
{"formula": "BaAs2", "space_group": "Pc", "property": "Seebeck coefficient against doping and temperature", "of": {"carriers": "holes"}, "method": {"name": "Boltzmann equation at a constant relaxation time, on HSE06's bands with spin–orbit coupling, as our own script fitted them to its levels and r²SCAN's", "program": "The DFT code and BoltzTraP2 26.3.1", "known_error": "In our tests on 16 doped crystals with gaps under 1 eV in r²SCAN, it missed 66 measured coefficients by 20 μV/K in the median, and nine in ten by under 70. Our checks add no k-points between the lines that a note describes, so a value can occasionally be off by several times what they show, above all where many bands cross near an edge, as in a supercell."}, "notes": ["Each mass is that of one parabolic band with as many holes and the same conductivity or Seebeck coefficient. Those are of the holes alone, and count the undoped crystal's own among them.", "The values without an axis are for grains of all orientations side by side. In so low a symmetry the axes are the conductivity's principal ones, which are found anew at each doping and temperature.", "While one sign of carrier conducts, the coefficient depends on how the relaxation time changes with energy, and not on its length. The second set of values has scattering in proportion to the density of states, which in doped crystals missed measurements by more, nearly always falling short, and sometimes had the wrong sign.", "The highest power factor is sought among the dopings of 10¹⁷ to 10²¹ per cm³ that give the coefficient the carriers' own sign, and leave the Fermi level within 0.5 eV of the gap.", "Doping only moves the Fermi level in the static crystal's bands, which is crude at 10²¹ per cm³. Phonon drag and polarons are left out, and whether the crystal can be so doped or so heated isn't calculated."], "caution": "Some of these results are doubtful; see the notes after them.", "values": {"net_doping_per_cm3": [1e+18, 1e+19, 1e+20, 1e+21], "seebeck_coefficient_microvolt_per_K": {"300 K": [639, 442, 251, 88], "600 K": [710, 525, 328, 139], "900 K": [-32, 494, 364, 169]}, "seebeck_coefficient_with_scattering_by_density_of_states_microvolt_per_K": {"300 K": [556, 360, 181, 72], "600 K": [581, 484, 293, 132], "900 K": [-405, 212, 344, 166]}, "seebeck_coefficient_by_axis_microvolt_per_K": {"best conducting": {"300 K": [648, 450, 259, 93], "600 K": [716, 531, 334, 144], "900 K": [-30, 500, 369, 174]}, "second": {"300 K": [618, 420, 226, 52], "600 K": [674, 488, 290, 165], "900 K": [-67, 504, 386, 185]}, "third": {"300 K": [661, 464, 277, 121], "600 K": [740, 558, 361, 99], "900 K": [2, 466, 327, 134]}}, "conductivity_over_relaxation_time_1e18_per_ohm_m_s": {"300 K": [0.017, 0.17, 1.6, 13], "600 K": [0.013, 0.13, 1.3, 12], "900 K": [0.056, 0.13, 1.2, 11]}, "conductivity_over_relaxation_time_by_axis_1e18_per_ohm_m_s": {"best conducting": {"300 K": [0.026, 0.26, 2.5, 21], "600 K": [0.022, 0.21, 2.1, 19], "900 K": [0.09, 0.21, 1.9, 18]}, "second": {"300 K": [0.017, 0.17, 1.6, 9.6], "600 K": [0.011, 0.11, 1.0, 8.2], "900 K": [0.042, 0.087, 0.8, 8.0]}, "third": {"300 K": [0.0079, 0.079, 0.76, 7.8], "600 K": [0.0081, 0.08, 0.8, 7.4], "900 K": [0.036, 0.084, 0.77, 6.1]}}, "undoped_seebeck_coefficient_microvolt_per_K": {"600 K": -290, "900 K": -197}, "undoped_seebeck_coefficient_with_scattering_by_density_of_states_microvolt_per_K": {"600 K": -659, "900 K": -432}, "undoped_seebeck_coefficient_by_axis_microvolt_per_K": {"best conducting": {"600 K": -275, "900 K": -200}, "second": {"600 K": -248, "900 K": -227}, "third": {"600 K": -367, "900 K": -155}}, "undoped_conductivity_over_relaxation_time_1e18_per_ohm_m_s": {"600 K": 0.0026, "900 K": 0.061}, "undoped_conductivity_over_relaxation_time_by_axis_1e18_per_ohm_m_s": {"best conducting": {"600 K": 0.004, "900 K": 0.098}, "second": {"600 K": 0.002, "900 K": 0.046}, "third": {"600 K": 0.0018, "900 K": 0.038}}, "undoped_carriers_of_each_sign_per_cm3": {"600 K": 5.5e+16, "900 K": 1.5e+18}, "fermi_level_below_the_valence_band_top_eV": {"300 K": [-0.12, -0.06, 0.0, 0.1], "600 K": [-0.31, -0.19, -0.07, 0.08], "900 K": [-0.46, -0.34, -0.16, 0.05]}, "conductivity_mass_in_electron_masses": {"300 K": [1.7, 1.7, 1.7, 2.2], "600 K": [2.1, 2.1, 2.1, 2.4], "900 K": [2.4, 2.4, 2.4, 2.6]}, "seebeck_mass_in_electron_masses": {"300 K": [3.1, 3.1, 3.2, 3.1], "600 K": [3.0, 3.0, 3.0, 2.7], "900 K": [2.6, 2.6, 2.6, 2.4]}, "highest_power_factor_over_relaxation_time_1e10_W_per_m_K2_s": {"300 K": 13, "600 K": 24, "900 K": 31}, "doping_at_that_power_factor_per_cm3": {"300 K": 4e+20, "600 K": 7e+20, "900 K": 9e+20}, "seebeck_coefficient_at_that_power_factor_microvolt_per_K": {"300 K": 156, "600 K": 172, "900 K": 182}, "gap_of_these_bands_eV": 0.82}, "structure": {"cell": {"a": 6.58, "b": 12.606, "c": 8.099, "beta": 127.96}, "sites": [["Ba", "2a", 0, 0.0771, 0], ["Ba", "2a", 0.2791, 0.2741, 0.5697], ["Ba", "2a", 0.5516, 0.4163, 0.2027], ["As", "2a", 0.1051, 0.4885, 0.2394], ["As", "2a", 0.4305, 0.0777, 0.9055], ["As", "2a", 0.5727, 0.1083, 0.4622], ["As", "2a", 0.7189, 0.155, 0.2526], ["As", "2a", 0.8529, 0.3439, 1.0026], ["As", "2a", 0.898, 0.3467, 0.7138]], "relaxed_in": "r²SCAN+rVV10", "starting_structure": "a measured one from the Crystallography Open Database"}, "ground_state": {"method": "r²SCAN+rVV10", "program": "dft", "energy_above_hull_meV_per_atom": 0, "magnetic_order": "none"}, "notes_on_the_results": {"notes": ["The bands are r²SCAN's, corrected by a fit to HSE06's own levels at 36 k-points. Near the edges the fit misses a point that is left out of it by about 4 meV, on average.", "The bands have a gap of 0.82 eV, against a gap of 0.53 eV in r²SCAN with spin–orbit coupling. HSE06 was made self-consistent on a thin k-mesh, which can widen a narrow gap by about 0.05 eV.", "The sums count the calculated bands' states within 1.2 eV of the band edges, with BoltzTraP2's limit on the Fermi function's argument (fd._FD_XMAX) set to 60. For the second set, our script finds the mean squared velocity at each energy in bins of 0.005 meV, on up to eight randomly shifted k-meshes.", "BoltzTraP2 interpolated the bands from 1,008 k-points that symmetry leaves distinct, and misses further points near the edges by about 1 meV. The crystal's lattice planes lie up to 12.6 Å apart, so each k-point near a band edge was put on a line of 16 across the zone, at right angles to those planes. As a check, the sums were repeated with lines of half as many, and with a Fourier series that is smoother from one line to the next, each time with other random shifts. That changes the given tables of Seebeck coefficients and conductivities by 1% or less, with a coefficient's size taken as at least 86 μV/K and at most 500.", "The undoped crystal's own electrons and holes change the coefficient by 10 μV/K or more up to 10¹⁸ per cm³ at 600 K and up to 10¹⁹ at 900 K, and the second set's often at heavier doping and lower temperature too. Those values, of which some even have their sign reversed, hang on the gap, and on giving electrons and holes the same relaxation time.", "The undoped values hang on the gap, and the coefficient above all on the assumption that electrons and holes have the same relaxation time. At 600 K they hold only for a perfect crystal, since a real one's defects can outnumber so few carriers. At 300 K so few carriers cross the gap that they aren't given.", "The remaining notes are on the crystal's structure and ground state.", "At its size, the gap in r²SCAN+rVV10 is typically 20 to 40% too narrow, by our tests, and can be under half the real one."]}, "run_times": {"this_property": ["r²SCAN single point (18 atoms, 18 k-points): 29 s on 4 vCPUs (AMD EPYC).", "r²SCAN single point (18 atoms, 80 k-points): 26 s on 16 vCPUs (AMD EPYC).", "r²SCAN single point with band energies, 2 runs (18 atoms, 48 k-points): 47 s (bands at 21 k-points) and 56 s (bands at 108 k-points) on 16 vCPUs (AMD EPYC).", "r²SCAN+SOC single point with band energies, 8 runs (18 atoms, 40 k-points): from 45 s (bands at 6 k-points) to 2.2 min (bands at 53 k-points) on 16 vCPUs (AMD EPYC), summing to 14 min.", "Gaussian-process model of a hybrid's correction to the bands, 3 runs: 2 to 3 s each on 4 vCPUs (AMD EPYC), summing to 7 s.", "HSE06+SOC single point with band energies, 5 runs (18 atoms, 8 k-points, bands at 6 k-points, light settings): 3.2 to 3.5 min each on 32 vCPUs (AMD EPYC), summing to 17 min.", "r²SCAN+SOC single point with band energies, 12 runs (18 atoms, 40 k-points): from 3.1 min (bands at 63 k-points) to 12 min (bands at 64 k-points) on 16 vCPUs (Intel Xeon), summing to 69 min.", "BoltzTraP2, band interpolation and Boltzmann transport, 3 runs (18 atoms, 24 bands): from 19 s (536 irreducible k-points) to 32 s (1,008 irreducible k-points) on 4 vCPUs (AMD EPYC), summing to 74 s.", "Together these used 32 vCPU-hours."]}}